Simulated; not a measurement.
{"formula": "Na2TiF6", "space_group": "P321", "property": "piezoelectric response", "method": {"name": "r²SCAN, from the Berry phases and stresses of strained cells, the Born charges and the vibrations at Γ, at 0 K", "program": "dft", "known_error": "In our tests of r²SCAN on three crystals like wurtzite, d₃₃ was 2 to 20% from the measured one, and a soft crystal's coefficients, or those whose electrons' and atoms' parts largely cancel, can be much further off."}, "notes": ["The coefficients are the independent ones of one domain, in Voigt's notation, with x along a and y in the plane of a and b. e is for a held strain, and d for a free crystal. Both change sign in the inverted crystal.", "The remaining notes are on the crystal's structure and ground state.", "The gap of a halide in r²SCAN is typically 25 to 35% too narrow, by our tests."], "caution": "Some of these results are doubtful; see the notes after them.", "values": {"largest_longitudinal_e_C_per_m2": 0.06, "largest_longitudinal_d_pC_per_N": 1.8, "largest_shear_d_pC_per_N": 5.5, "size_of_hydrostatic_d_pC_per_N": 0.0, "largest_longitudinal_g_mV_m_per_N": 36.0, "largest_thickness_coupling_k2_percent": 0.1, "largest_shear_thickness_coupling_k2_percent": 0.8, "largest_clamped_film_e31f_C_per_m2": 0.14, "largest_harvesting_figure_GPa": 0.41, "e_C_per_m2": {"e11": 0.06, "e14": 0.08}, "d_pC_per_N": {"d11": 1.8, "d14": 4.9}, "elastic_constants_GPa": {"C11": 57.0, "C12": 26.2, "C13": 28.1, "C33": 40.2, "C44": 16.6, "C14": 0.4}}, "structure": {"cell": {"a": 9.163, "c": 5.076}, "sites": [["Na", "3e", 0.3724, 0, 0], ["Na", "3f", 0.708, 0, 0.5], ["Ti", "1a", 0, 0, 0], ["Ti", "2d", "1/3", "2/3", 0.5001], ["F", "6g", 0.0837, 0.1933, 0.7898], ["F", "6g", 0.1407, 0.5904, 0.7108], ["F", "6g", 0.2252, 0.4728, 0.2897]], "relaxed_in": "r²SCAN", "starting_structure": "a calculated one from the Materials Project"}, "ground_state": {"method": "r²SCAN", "program": "dft", "energy_above_hull_meV_per_atom": 0, "magnetic_order": "none"}, "notes_on_the_results": {"notes": ["The longitudinal e is largest in size along a, at +0.06 C/m². Of that, −0.01 comes from the electrons with the atoms held, and +0.07 from the atoms' shifts, to which the vibration at 242 cm⁻¹ (54% Na and 40% F, by kinetic energy) gives +0.10.", "A plate's most nearly longitudinal thickness vibration has a coupling k² of up to 0.1%, with the plate's normal along a. Along it, the static permittivity with the cell held is 5.7, and the stiffness against stretching is 57 GPa. A shear thickness vibration's k² is up to 0.8%, with the normal along (x, y, z) = (0.00, 0.90, 0.44). Its motion is along (x, y, z) = (1.00, 0.00, 0.00), with an e of 0.08 C/m² in size and a stiffness at zero field of 15.9 GPa. The static permittivity along that normal is 5.7.", "In a film that its substrate holds in the plane, the transverse coefficient e₃₁,f, which is the charge on its faces for a stretch in the plane, is up to 0.14 C/m² in size, with the film's normal along a. With that normal, e₃₁,f is −0.14 C/m² for a stretch along (x, y, z) = (0.00, 0.81, −0.58), against +0.03 for one across that. Of the −0.14, −0.03 comes from the electrons with the atoms held, and −0.11 from the atoms' shifts, to which the vibration at 242 cm⁻¹ (54% Na and 40% F, by kinetic energy) gives −0.17. The harvesting figure e₃₁,f²/ε is up to 0.41 GPa, with the normal along a, where the film's relative permittivity is 5.7.", "In size, the largest longitudinal d is 1.8 pC/N, along a. The largest voltage coefficient g of a plate with electrodes on its faces, which is d over the free crystal's permittivity, both along its normal, is 36.0 mV m/N, along a. The largest shear coefficient of any cut is 5.5 pC/N in size, with the field along (x, y, z) = (0.00, −0.95, 0.32), and the shear in the plane normal to the field. The crystal isn't polar, so an equal pressure on all sides gives no polarisation.", "No total e here reaches 0.1 C/m², and two programs' values can differ by 0.02 C/m², so e and the figures that follow from it are rough."]}, "run_times": {"this_property": ["r²SCAN DFPT Γ-point phonons, permittivity and Born charges with their ground state (27 atoms, 36 k-points, further k-points of its own for the field's response): 71 s on 16 vCPUs (AMD EPYC).", "r²SCAN single point with Berry-phase polarisation, 5 runs (27 atoms, 45 k-points): 36 to 49 s each on 4 vCPUs (Intel Xeon), summing to 3.7 min.", "Together these used 34 vCPU-minutes."]}}